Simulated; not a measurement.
{"formula": "KCoScCl6", "space_group": "C2", "property": "magnetic ground state among collinear orders", "method": {"name": "r²SCAN+U+rVV10 (U = 2.3 eV on Co)", "program": "dft", "known_error": "On oxides and halides with a U in our tests, it told rightly whether a magnet has a net moment or is an antiferromagnet in 158 of 184, missed measured ordered moments by 0.3 μB on average, and gave an order to 10 of 11 that really have none. Its competing phases and elements may have used any of our builds. Put on one zero, their energies agreed within 0.13 meV per atom in nine of ten, but about one magnetic run in fifty ended in another state."}, "notes": ["The moments are spins alone, and a site's is that within a sphere whose radius is about 0.4 of its atom's shortest bond.", "A label such as Cl3 counts that element's sites, in the structure's order.", "The crystal's structure is within 0.1 Å of space group P312.", "In our tests on five chlorides and bromides, the gap in r²SCAN with a U was up to 1.5 eV too narrow.", "With a U, an order of the d orbitals can distort a crystal far more than it really does."], "caution": "Some of these results are doubtful; see the notes after them.", "structure": {"cell": {"a": 6.389, "b": 11.103, "c": 6.749, "beta": 90.17}, "sites": [["K", "2a", 0, 0, 0], ["Co", "2b", 0, 0.6665, 0.5], ["Sc", "2b", 0, 0.3337, 0.5], ["Cl", "4c", 0.1252, 0.5021, 0.7126], ["Cl", "4c", 0.1808, 0.8146, 0.7085], ["Cl", "4c", 0.1879, 0.1839, 0.71]], "relaxed_in": "r²SCAN+U+rVV10 (U = 2.3 eV on Co)", "starting_structure": "a calculated one from the Alexandria database"}, "values": {"magnetic_order": "ferromagnetic", "kind_of_order_is_decided_in_this_method": false, "net_moment_μB_per_formula_unit": 3.0, "magnetisation_T": 0.15, "site_moments_μB": {"Co": 2.68, "Cl3": 0.03, "Cl1": 0.03, "Cl2": 0.03}, "list_of_orders": [{"order": "spins opposed in all of the Co–Co pairs at 6.39 Å, half at 6.40 Å and none at 6.75 Å", "energy_meV_per_magnetic_atom": -0.2}, {"order": "spins opposed in all of the Co–Co pairs at 6.39 Å, half at 6.40 Å and all at 6.75 Å", "energy_meV_per_magnetic_atom": -0.2}, {"order": "spins opposed in none of the Co–Co pairs at 6.39 Å, all at 6.40 Å and none at 6.75 Å", "energy_meV_per_magnetic_atom": -0.1}, {"order": "spins opposed in none of the Co–Co pairs at 6.39 Å, all at 6.40 Å and all at 6.75 Å", "energy_meV_per_magnetic_atom": -0.1}, {"order": "parallel spins", "energy_meV_per_magnetic_atom": 0}]}, "ground_state": {"method": "r²SCAN+U+rVV10", "program": "dft", "energy_above_hull_meV_per_atom": 13}, "notes_on_the_results": {"notes": ["By their coarse meshes of k-points, the list's energies can be several meV off.", "The lowest orders that were compared lie within 1 meV per magnetic atom of each other, so in this method the crystal would order only below about 10 K, if at all, unless other pairs of spins couple more strongly.", "The crystal's relaxation began in space group P312 with 9 atoms in the primitive cell, and didn't keep that symmetry.", "The magnetic order is undecided, since the lowest states are too close to rank with confidence. One of them has opposed spins and no net moment, and the values are for another.", "No state is clearly lower than this one, of those found from seven collinear starts. The list's distances and energies, per Co, are from rougher runs with fewer k-points, on the structure relaxed from parallel spins. With the full k-points, and relaxed only where that promised a gain, the best other state lies 0.2 meV per Co lower. That is so slight that parallel spins are shown by convention. The list leaves out further states, from −0.1 up.", "The electrons with a U may settle in several states, and this is the lowest that a search found in this cell. The orbitals with a U have less symmetry than the starting structure, and the atoms were free to follow. A run that starts from free atoms' orbitals, with high parallel spins, ends instead in a metal. That lies 105 meV per atom above the lowest state that a search of the orbitals finds, with both on a starting guess that a learned potential had relaxed and DFT hadn't."]}}